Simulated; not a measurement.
{"formula": "Sr10(PO4)6S", "space_group": "P-3", "property": "electric field gradients and quadrupole couplings", "method": {"name": "r²SCAN", "program": "dft", "known_error": "In our tests on 74 crystals, 83 quadrupole couplings of various elements lay typically 10% from the measured ones, and within 25% four times in five, though small ones can be far off."}, "notes": ["The gradients are for atoms at rest. Vzz is the tensor's principal value of largest size. A coupling is the size of eQVzz/h, for the isotope's tabulated quadrupole moment Q (Stone, IAEA, INDC(NDS)-0833, 2021). A site's number counts its element's sites in the structure's order.", "The remaining notes are on the crystal's structure and ground state.", "The gap in r²SCAN is typically 20 to 30% too narrow, by our tests."], "caution": "Some of these results are doubtful; see the notes after them.", "values": {"sites": {"Sr1": {"Vzz_1e21_V_per_m2": 2.3, "asymmetry": 0.0, "isotope": "87Sr", "quadrupole_coupling_size_MHz": 17.0, "highest_NQR_line_MHz": 2.83}, "Sr2": {"Vzz_1e21_V_per_m2": -5.96, "asymmetry": 0.0, "isotope": "87Sr", "quadrupole_coupling_size_MHz": 44.0, "highest_NQR_line_MHz": 7.33}, "Sr3": {"Vzz_1e21_V_per_m2": -7.24, "asymmetry": 0.35, "isotope": "87Sr", "quadrupole_coupling_size_MHz": 53.4, "highest_NQR_line_MHz": 8.8}, "P": {"Vzz_1e21_V_per_m2": 0.52, "asymmetry": 0.9}, "O1": {"Vzz_1e21_V_per_m2": 7.81, "asymmetry": 0.34, "Vzz_axis": "towards a neighbouring P", "isotope": "17O", "quadrupole_coupling_size_MHz": 4.84, "highest_NQR_line_MHz": 1.42}, "O2": {"Vzz_1e21_V_per_m2": 7.7, "asymmetry": 0.14, "Vzz_axis": "towards a neighbouring P", "isotope": "17O", "quadrupole_coupling_size_MHz": 4.77, "highest_NQR_line_MHz": 1.43}, "O3": {"Vzz_1e21_V_per_m2": 7.85, "asymmetry": 0.09, "Vzz_axis": "towards a neighbouring P", "isotope": "17O", "quadrupole_coupling_size_MHz": 4.86, "highest_NQR_line_MHz": 1.46}, "O4": {"Vzz_1e21_V_per_m2": 8.19, "asymmetry": 0.17, "Vzz_axis": "at right angles to c (towards a neighbouring P)", "isotope": "17O", "quadrupole_coupling_size_MHz": 5.07, "highest_NQR_line_MHz": 1.51}, "S": {"Vzz_1e21_V_per_m2": 5.08, "asymmetry": 0.0, "isotope": "33S", "quadrupole_coupling_size_MHz": 8.52, "highest_NQR_line_MHz": 4.26}}}, "structure": {"cell": {"a": 9.825, "c": 7.216}, "sites": [["Sr", "2d", "1/3", "2/3", 0.0192], ["Sr", "2d", "1/3", "2/3", 0.5212], ["Sr", "6g", 0.0133, 0.2584, 0.7583], ["P", "6g", 0.0299, 0.3993, 0.2527], ["O", "6g", 0.0661, 0.312, 0.4056], ["O", "6g", 0.0999, 0.3813, 0.0694], ["O", "6g", 0.1135, 0.5778, 0.2936], ["O", "6g", 0.1495, 0.6697, 0.7613], ["S", "1a", 0, 0, 0]], "relaxed_in": "r²SCAN", "starting_structure": "a measured one from the Crystallography Open Database"}, "ground_state": {"method": "r²SCAN", "program": "dft", "energy_above_hull_meV_per_atom": 0, "magnetic_order": "none"}, "notes_on_the_results": {"notes": ["By Löwdin's projections, O1's p orbital along the axis of Vzz holds 1.56 electrons, and the two across it 1.76 each on average; O3's p orbital along the axis of Vzz holds 1.55 electrons, and the two across it 1.76 each on average; O4's p orbital along the axis of Vzz holds 1.55 electrons, and the two across it 1.76 each on average. These counts move charge from anions to cations, so they compare only between sites with like neighbours, and to about 0.03 electron. In our tests such counts followed large changes of a gradient, but not always those of about 10%.", "Where the asymmetry is near 1, Vzz's sign and axis say little."]}, "run_times": {"this_property": ["r²SCAN single point with electric field gradients (41 atoms, 80 k-points): 13 s on 16 vCPUs (AMD EPYC).", "r²SCAN single point (41 atoms, 80 k-points): 23 s on 16 vCPUs (AMD EPYC).", "Together these used 9.6 vCPU-minutes."]}}